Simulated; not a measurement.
{"formula": "Al2O3", "space_group": "Pm", "property": "relaxed structure and formation energy", "method": {"name": "r²SCAN", "program": "dft", "known_error": "On oxides and halides in our tests, it missed measured formation enthalpies by 0.07 eV per atom and volumes by 1% on average. Its competing phases and elements may have used any of our builds. Put on one zero, their energies agreed within 0.13 meV per atom in nine of ten, but about one magnetic run in fifty ended in another state."}, "notes": ["The hull is built from a list of measured and predicted phases of these elements, in the same method. Most of those were relaxed by a learned potential and then loosely by DFT, which in a few left the potential's cell as it was.", "A label such as Al1 counts that element's sites, in the structure's order.", "The formation energy is relative to fcc Al and O₂ molecules.", "The gap in r²SCAN is typically 20 to 30% too narrow, by our tests."], "values": {"formation_energy_eV_per_atom": -3.194, "energy_above_hull_meV_per_atom": 114, "cohesive_energy_eV_per_atom": 6.34, "band_gap_eV": 5.21, "gap_is_direct": false, "least_direct_gap_eV": 5.28, "density_g_per_cm3": 3.05, "volume_Å3_per_atom": 11.09, "magnetic_order": "none", "dimensions_of_bonding": 3, "is_polar": true, "nearest_neighbours_Å": {"Al–O": 1.72}, "neighbours": {"Al1": "5 O (4 at 1.75 to 1.83 and 1 at 2.15 Å) [distorted AlO₅ trigonal bipyramid]", "Al2": "4 O (1 at 1.72, 2 at 1.73 and 1 at 1.88 Å) [AlO₄, with angles of 91, 113, 123 and 125°]", "Al3": "5 O (3 at 1.79, 1 at 1.89 and 1 at 2.02 Å) [distorted AlO₅ trigonal bipyramid]", "Al4": "5 O (4 at 1.78 to 1.84 and 1 at 2.26 Å) [distorted AlO₅ trigonal bipyramid]", "Al5 and Al6": "6 O at 1.83 to 2.07 Å [AlO₆ octahedron, uneven bonds, angles 78 to 108°]", "O1": "4 Al (1 at 1.72, 2 at 2.02 and 1 at 2.15 Å)", "O2": "4 Al (1 at 1.79, 2 at 1.90 and 1 at 2.26 Å)", "O3, O8 and O9": "3 Al at 1.78 to 1.89 Å", "O4": "4 Al (1 at 1.84, 1 at 1.88 and 2 at 2.07 Å)", "O5": "4 Al (1 at 1.83, 2 at 1.88 and 1 at 2.02 Å)", "O6 and O7": "3 Al at 1.73 to 1.90 Å"}, "shortest_distances_of_other_pairs_Å": {"Al–Al": 2.74}, "lowest_mixture_of_other_formulas": [{"formula": "Al5O8", "space_group": "P6_3mc", "share_of_atoms": 0.975, "formation_energy_eV_per_atom": -3.071, "structure_is_from": "the Materials Project"}, {"formula": "Al", "share_of_atoms": 0.025}], "energy_above_that_mixture_meV_per_atom": -200}, "measured": ["Measured on Al2O3 (hR10, R-3c): band gap 8.7 eV (ceramic, >99% purity).", "Measured on Al2O3 (R-3c): band gap 9.0 eV.", "Measured on Al2O3 (R-3c): band gap 8.8 eV.", "Measured on Al2O3 (α, R-3c): band gap 8.8 eV (300 K).", "Measured on Al2O3 (phase not stated): band gap 8.8 eV (approximate).", "Measured on Al2O3 (hexagonal, R-3c): cohesive energy 6.342 eV per atom (0 K).", "Measured on Al2O3 (phase not stated): cohesive energy 6.428 eV per atom.", "Measured on Al2O3 (phase not stated): cohesive energy 3060 kJ/mol (enthalpy of atomization).", "Measured on Al2O3 (phase not stated): density 4 g/cm³ (fiber).", "Measured on Al2O3 (R-3c): density 3.98 g/cm³ (ceramic, sintered).", "Measured on Al2O3 (phase not stated): density 3.99 g/cm³ (298 K).", "Measured on Al2O3 (phase not stated): formation enthalpy -1676 kJ/mol (298.15 K).", "Measured on Al2O3 (χ): formation enthalpy -397 kcal/mol (298 K).", "Measured on Al2O3 (phase not stated): formation enthalpy -1669.8 kJ/mol (298 K).", "Measured on Al2O3 (R-3c): volume 8.50 Å³/atom (diffraction).", "Measured on Al2O3 (R-3c): volume 8.49 Å³/atom (298 K, diffraction).", "Measured on Al2O3 (R-3c): volume 8.48 Å³/atom (diffraction)."], "structure": {"cell": {"a": 7.202, "b": 3.043, "c": 7.588, "beta": 90.67}, "sites": [["Al", "1a", 0, 0, 0], ["Al", "1a", 0.0466, 0, 0.442], ["Al", "1a", 0.6201, 0, 0.8973], ["Al", "1a", 0.621, 0, 0.2832], ["Al", "1b", 0.3072, 0.5, 0.1398], ["Al", "1b", 0.8223, 0.5, 0.6509], ["O", "1a", 0.1584, 0, 0.2422], ["O", "1a", 0.4294, 0, 0.0456], ["O", "1a", 0.7755, 0, 0.1], ["O", "1a", 0.7873, 0, 0.4688], ["O", "1a", 0.8751, 0, 0.7879], ["O", "1b", 0.0633, 0.5, 0.5509], ["O", "1b", 0.1165, 0.5, 0.9778], ["O", "1b", 0.4982, 0.5, 0.3134], ["O", "1b", 0.5997, 0.5, 0.7742]], "relaxed_in": "r²SCAN", "before_relaxation": {"source": "a calculated one from the Materials Project", "space_group": "Pm", "cell": {"a": 7.376, "b": 3.089, "c": 15.216, "beta": 90.28}, "sites": [["Al", "1a", 0, 0, 0], ["Al", "1a", 0.0106, 0, 0.3147], ["Al", "1a", 0.0325, 0, 0.506], ["Al", "1a", 0.0572, 0, 0.8094], ["Al", "1a", 0.5873, 0, 0.2274], ["Al", "1a", 0.6187, 0, 0.9607], ["Al", "1a", 0.6495, 0, 0.4661], ["Al", "1a", 0.6744, 0, 0.7751], ["Al", "1b", 0.3356, 0.5, 0.3778], ["Al", "1b", 0.3382, 0.5, 0.8871], ["Al", "1b", 0.8201, 0.5, 0.1293], ["Al", "1b", 0.8257, 0.5, 0.639], ["O", "1a", 0.1873, 0, 0.9257], ["O", "1a", 0.22, 0, 0.4324], ["O", "1a", 0.4541, 0, 0.3195], ["O", "1a", 0.4851, 0, 0.8507], ["O", "1a", 0.7447, 0, 0.5739], ["O", "1a", 0.7665, 0, 0.0569], ["O", "1a", 0.8382, 0, 0.8895], ["O", "1a", 0.8485, 0, 0.2188], ["O", "1a", 0.868, 0, 0.4112], ["O", "1a", 0.9064, 0, 0.7172], ["O", "1b", 0.0302, 0.5, 0.0602], ["O", "1b", 0.0316, 0.5, 0.5648], ["O", "1b", 0.1263, 0.5, 0.2991], ["O", "1b", 0.1744, 0.5, 0.7944], ["O", "1b", 0.5049, 0.5, 0.9798], ["O", "1b", 0.5353, 0.5, 0.4545], ["O", "1b", 0.5823, 0.5, 0.1731], ["O", "1b", 0.6361, 0.5, 0.7223]]}}, "notes_on_the_results": {"notes": ["DFT reaches this structure both by itself and after a learned potential has taken the relaxation's first steps. No distortion of lower symmetry was looked for, except any that an order of spins or orbitals brings, so the crystal may be unstable against one.", "The crystal's relaxation began in space group Pm with 30 atoms in the primitive cell, and ended within 0.03 Å of a smaller cell in that group.", "Through its 4 to 6 O, each Al shares edges with 2 to 6 Al, and corners with 4 to 6 Al (Al–O–Al 116 to 154°).", "The crystal lies 114 meV per atom above another structure of this formula, a measured one (COD 2300448) in space group R-3c. That structure has a formation energy of −3.308 eV per atom and 8.5 Å³ per atom, and is listed with 10 atoms in its primitive cell. On its own mesh of k-points, that structure's gap is 7.1 eV in r²SCAN.", "No moments survive from a start with parallel spins.", "The band gap is indirect, from the zone-boundary point k = (0, 0, 0.5) to Γ. The least direct gap lies at Γ. Here k is in the reciprocal axes of the conventional cell."]}, "run_times": {"relaxation_and_ground_state": ["The learned potential PET-MAD, first guess at the structure, which DFT may not use (30 atoms): 13 s on 4 vCPUs (Intel Xeon).", "r²SCAN single point, 2 runs (30 atoms, spin-polarised): 9 s (30 k-points) and 18 s (36 k-points) on 16 vCPUs (Intel Xeon).", "r²SCAN single point, 2 runs (15 atoms): 18 s (60 k-points, spin-polarised) and 24 s (216 k-points) on 4 vCPUs (Intel Xeon).", "r²SCAN relaxation, 4 runs: from 6 s (15 atoms, 60 k-points, 2 steps) to 25 s (30 atoms, 120 k-points, 2 steps) on 16 vCPUs (Intel Xeon), summing to 74 s.", "r²SCAN single point with band energies (15 atoms, 60 k-points, bands at 133 k-points): 9 s on 16 vCPUs (Intel Xeon).", "r²SCAN single point with band energies, 2 runs (15 atoms, 60 k-points): 14 s (bands at 17 k-points) and 15 s (bands at 27 k-points) on 4 vCPUs (Intel Xeon).", "Together these used 35 vCPU-minutes."]}}